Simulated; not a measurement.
{"formula": "Bi3SnO7", "space_group": "C222_1", "property": "refractive index and optical absorption", "method": {"name": "r²SCAN by independent particles, moved to HSE06's gap, without excitons, local fields, phonons or spin–orbit coupling", "program": "dft", "known_error": "We have no test on magnets, and in our tests on 54 other crystals with direct gaps over 1.2 eV, it missed the refractive index measured below the gap by 3% on average."}, "notes": ["Spin–orbit coupling, which is left out, may change the gap and this spectrum.", "The onsets share the error of HSE06's gap. We have no test on such magnets, and in our tests on 44 magnetic insulators of 3d metals HSE06 missed the measured gap by 0.7 eV on average.", "The remaining notes are on the crystal's structure and ground state.", "The ground state's band edges weren't searched for again with spin–orbit coupling, so its gap with that may be too wide. The ground state's two gaps alone don't show whether spin–orbit coupling has inverted the bands.", "r²SCAN can choose the wrong magnetic order, or give one to a crystal that really has none."], "caution": "Some of these results are doubtful; see the notes after them.", "values": {"refractive_index_at_long_wavelengths": 3.39, "electronic_permittivity": 11.5, "refractive_index_at_589_nm": 2.18, "refractive_index_at_589_nm_by_polarisation": {"along a": 1.72, "along b": 2.39, "along c": 2.4}, "birefringence_at_long_wavelengths": 1.458, "birefringence_at_589_nm": 0.685, "abbe_number": null, "onset_of_direct_absorption_at_1_per_μm_eV": 0.74, "onset_above_band_gap_eV": 0.07, "onset_of_direct_absorption_at_10_per_μm_eV": 0.76, "direct_absorption_at_589_nm_per_μm": 9.6, "efficiency_of_an_ideal_solar_cell_0.5_μm_thick_by_direct_absorption_percent": 21.3}, "structure": {"cell": {"a": 7.804, "b": 10.763, "c": 7.667}, "sites": [["Bi", "4a", 0.0431, 0, 0], ["Bi", "8c", 0.2349, 0.2626, 0.7618], ["Sn", "4a", 0.5036, 0, 0], ["O", "4b", 0, 0.1378, 0.25], ["O", "4b", 0, 0.5693, 0.25], ["O", "4b", 0, 0.8549, 0.25], ["O", "8c", 0.1803, 0.3633, 0.0435], ["O", "8c", 0.2105, 0.3835, 0.4583]], "relaxed_in": "r²SCAN", "starting_structure": "a calculated one from the Alexandria database"}, "ground_state": {"method": "r²SCAN", "program": "dft", "energy_above_hull_meV_per_atom": 67, "magnetic_order": "antiferromagnetic"}, "notes_on_the_results": {"notes": ["Every transition is moved up by 0.40 eV, which makes the least direct gap 0.74 eV, as in HSE06. The band gap in HSE06 is 0.67 eV, and without phonons nothing is absorbed between the two.", "The transition across r²SCAN's least direct gap is weak: its Kane energy 2|p|²/m is 0.09 eV, as a mean over polarisations (0.25 along a, 0.00 along b and 0.03 along c). Several states lie at each end, and the Kane energy is summed over those at one end. No transition at that point up to 3.0 eV higher has a mean Kane energy of 1 eV. But absorption is strong just above that gap, so the transition across the least direct gap doesn't describe the edge.", "The polarisations' onsets lie close together: their spread, from where one reaches 1 per μm to where all do, is 0.01 eV.", "Up to 8 eV, the mean ε₂, smoothed, has peaks of 19 at 0.9 eV, 1.5 at 2.1 eV and 7.8 at 5.9 eV.", "Light of 589 nm lies above the direct gap, so the index there is the real part of a complex one, which we haven't tested and which can change fast with the wavelength. The mean index rises by 0.0396 from 656 to 486 nm, for an Abbe number of 29.6, which doesn't count, since the crystal absorbs at or near those wavelengths.", "Sunlight (AM1.5G) offers 61.1 mA/cm² above the band gap of 0.67 eV, of which a film 500 nm thick on a mirror, with no reflection at its front, absorbs 58.2. With only the radiative loss of a perfect absorber with that gap, a film's efficiency would be 21.3%. That is as uncertain as the absorption near the edge.", "The shift exceeds the gap that it corrects, so the strength of the absorption near the edge is uncertain. Where that absorption is strong, the index is uncertain too, even at long wavelengths. In a magnet one shift for all transitions is crude, and those within an ion's own shell, which colour many such crystals, are missing. With Bi, spin–orbit coupling could lower the edge by as much as 1.2 eV. If p, d or f levels of Bi form a band edge, spin–orbit coupling mixes them, which can brighten a weak or forbidden transition, though not one that parity forbids.", "The remaining notes are on the crystal's structure and ground state.", "In r²SCAN, a gap as narrow as this crystal's is often half the real one, or less.", "By the formula's charges, its Bi has a partly filled s shell, so in the real crystal those ions may split into two valences, and have no moments. In our tests the lowest forms of BaBiO₃, SrBiO₃ and BiO₂ had two Bi sites and no moments."]}, "run_times": {"this_property": ["HSE06 single point with band energies, 2 runs (44 atoms, 18 k-points, spin-polarised): 7.4 min (bands at 3 k-points) and 22 min (bands at 7 k-points) on 32 vCPUs (AMD EPYC).", "r²SCAN single point with independent-particle optics, 2 runs (44 atoms, 150 k-points, spin-polarised): 3.4 min (1 k-point for the optics, 51 empty bands) and 83 min (135 empty bands) on 16 vCPUs (Intel Xeon).", "Together these used 38 vCPU-hours."]}}